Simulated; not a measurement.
{"formula": "C12H18Dy2N2NiO20", "space_group": "P-1", "property": "magnetic ground state among collinear orders", "method": {"name": "r²SCAN+U+rVV10 (U = 2.4 eV on Ni)", "program": "our DFT code", "known_error": "On oxides and halides with a U in our tests, it told rightly whether a magnet has a net moment or is an antiferromagnet in 158 of 184, missed measured ordered moments by 0.3 μB on average, and gave an order to 10 of 11 that really have none. Its competing phases and elements may have used one too. Put on one zero, their energies agreed within 0.13 meV per atom in nine of ten, but about one magnetic run in fifty ended in another state."}, "notes": ["The moments are spins alone, and a site's is that within a sphere whose radius is about 0.4 of its atom's shortest bond.", "A label such as O4 counts that element's sites, in the structure's order.", "Dy is calculated as trivalent, with its 4f electrons held in the core, so their moment and levels are left out. Its PAW file is pslibrary's, regenerated with an added f projector that was set by agreement with VASP.", "In our tests on oxides of divalent Mn or Ni, the gap in r²SCAN with a U was mostly too narrow, by up to 1.8 eV."], "caution": "Some of these results are doubtful; see the notes after them.", "values": {"magnetic_order_without_4f_moments": "ferromagnetic", "kind_of_order_is_decided_in_this_method": false, "net_moment_without_4f_moments_μB_per_formula_unit": 2.0, "magnetisation_without_4f_moments_T": 0.041, "site_moments_without_4f_moments_μB": {"Ni": 1.69, "O4": 0.03}}, "structure": {"cell": {"a": 7.282, "b": 8.289, "c": 9.703, "alpha": 80.05, "beta": 84.28, "gamma": 84.54}, "sites": [["N", "2i", 0.098, 0.056, 0.1779], ["H", "2i", 0.0102, 0.9843, 0.3949], ["H", "2i", 0.1184, 0.1764, 0.1725], ["H", "2i", 0.1508, 0.8851, 0.7057], ["H", "2i", 0.1597, 0.3556, 0.3186], ["H", "2i", 0.2505, 0.2496, 0.4478], ["H", "2i", 0.2728, 0.8717, 0.2942], ["H", "2i", 0.3829, 0.0446, 0.2074], ["H", "2i", 0.3837, 0.7183, 0.8788], ["H", "2i", 0.4567, 0.3213, 0.2404], ["Dy", "2i", 0.3131, 0.4017, 0.7894], ["Ni", "1a", 0, 0, 0], ["C", "2i", 0.0453, 0.9881, 0.708], ["C", "2i", 0.0584, 0.4614, 0.0612], ["C", "2i", 0.139, 0.1348, 0.7316], ["C", "2i", 0.2784, 0.9623, 0.1977], ["C", "2i", 0.348, 0.8676, 0.0807], ["C", "2i", 0.4083, 0.5474, 0.4757], ["O", "2i", 0.0204, 0.5446, 0.8164], ["O", "2i", 0.106, 0.1828, 0.8504], ["O", "2i", 0.2202, 0.4078, 0.0299], ["O", "2i", 0.2474, 0.8622, -0.0169], ["O", "2i", 0.2486, 0.2073, 0.6388], ["O", "2i", 0.2575, 0.271, 0.3455], ["O", "2i", 0.2745, 0.5533, 0.5665], ["O", "2i", 0.4102, 0.6109, 0.3484], ["O", "2i", 0.4247, 0.6458, 0.8104], ["O", "2i", 0.5077, 0.7963, 0.086]], "relaxed_in": "r²SCAN+U+rVV10 (U = 2.4 eV on Ni)", "starting_structure": "a measured one from the Crystallography Open Database"}, "ground_state": {"method": "r²SCAN+U+rVV10", "program": "our DFT code", "energy_above_hull_meV_per_atom": 108}, "notes_on_the_results": {"notes": ["The magnetic order is undecided, since the lowest states are too close to rank with confidence. One of them has opposed spins and no net moment, and the values are for another. The spins lie 7.3 Å or more apart and hardly couple, so they would be paramagnetic at all but the lowest temperatures.", "This is the lowest state found from nine collinear starts. With the full k-points, and relaxed only where that promised a gain, the best other state, in which the share of Ni–Ni pairs that are opposed is all at 7.28 Å, all at 8.29 Å and all at 9.70 Å, lies within 0.1 meV per Ni of it."]}}